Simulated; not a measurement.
{"formula": "Ca6AuZn5", "space_group": "Cmmm", "property": "plasma frequency and Fermi velocity", "method": {"name": "r²SCAN", "program": "The DFT code and BoltzTraP2 26.3.1", "known_error": "In our tests on 28 metals, its plasma frequencies missed the measured ones by 13% in the median and were mostly too high, most of all in the magnets Fe and FeSn, at 1.7 and 2.6 times the measured."}, "notes": ["BoltzTraP2 interpolated the bands from 16236 irreducible k-points. The sums over the Fermi surface are at 300 K, without spin–orbit coupling. The plasma frequency is Drude's, unscreened. All electrons are taken to have one mean free path λ, which isn't calculated. Correlations that make electrons heavier are left out."], "values": {"plasma_frequency_eV": 5.1, "rms_fermi_velocity_1e5_m_per_s": 6.3, "resistivity_times_mean_free_path_1e-16_ohm_m2": 12.9, "lowest_plasma_frequency_eV": 4.74, "highest_plasma_frequency_eV": 5.5, "resistivity_times_mean_free_path_along_best_axis_1e-16_ohm_m2": 11.4, "resistivity_times_mean_free_path_along_worst_axis_1e-16_ohm_m2": 14.8}, "structure": {"cell": {"a": 5.148, "b": 15.485, "c": 7.28}, "sites": [["Ca", "4k", 0, 0, 0.245], ["Ca", "8n", 0, 0.3358, 0.2487], ["Au", "2b", 0.5, 0, 0], ["Zn", "2c", 0.5, 0, 0.5], ["Zn", "4i", 0, 0.1745, 0], ["Zn", "4j", 0, 0.1667, 0.5]], "relaxed_in": "r²SCAN", "starting_structure": "a calculated one from the Alexandria database"}, "ground_state": {"method": "r²SCAN", "program": "dft", "energy_above_hull_meV_per_atom": 45, "magnetic_order": "none"}, "notes_on_the_results": {"notes": ["The plasma frequency is 5.50 eV along c, 5.03 along a and 4.74 along b, with a root mean square of 5.10. On their own k-mesh, these sums have 0.61 states per eV and atom at the Fermi level.", "The resistivity times λ is 11.4 × 10⁻¹⁶ Ω m² along c, 12.9 along a and 14.8 along b, with a harmonic mean of 12.9."]}, "run_times": {"this_property": ["r²SCAN single point with band energies, 25 runs (12 atoms, 160 k-points): from 13 s (bands at 60 k-points) to 2.1 min (bands at 1,804 k-points) on 16 vCPUs (AMD EPYC), summing to 20 min.", "BoltzTraP2, band interpolation and Boltzmann transport, 5 runs (12 atoms): from 5 s (9 bands, 60 irreducible k-points) to 30 s (10 bands, 2,169 irreducible k-points) on 4 vCPUs (AMD EPYC), summing to 60 s.", "BoltzTraP2, band interpolation and Boltzmann transport, 2 runs (12 atoms, 10 bands): 1.8 min (5,850 irreducible k-points) and 19 min (16,236 irreducible k-points) on 32 vCPUs.", "Together these used 17 vCPU-hours."]}}